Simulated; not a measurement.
{"material": "W(110) on C-ended Ti₃AlC(001) (antiperovskite structure)", "family": "metal films on conducting carbides and nitrides", "design": {"metal": "W(110)", "substrate": "Ti3AlC(001):C"}, "interface": "W(110) on C-ended Ti₃AlC(001) (antiperovskite structure)", "metal_structure": "bcc", "model": "A clean film on a clean face, at 0 K. It is strained to a common cell with at least six of its atoms to a layer, and never to a smaller one or a multiple of that, even where the two lattices match, so it usually meets the face at many different sites. The work of adhesion is the work to part them, or twice the metal's surface energy if that is less. The contact angle follows from it by the Young–Dupré equation.", "method": "r²SCAN+rVV10 with PAW at 450 eV, in the DFT code. The learned potential PET-MAD searched for the face's reconstruction and the film's placing, and DFT relaxed the lowest that it found, with the ceramic's lower half held and the film's outer layers rigid. There is no dipole correction. Each material's crystal and surface energy, and an insulator's band edges, were calculated once beforehand, and aren't among this design's timed runs.", "check_against_measurements": {"summary": "The work of adhesion was compared with published wetting, mostly read at second hand (Samsonov 1980, Xiao 1996, Nicholas 1998, Frage 2002, and others). Nearly all is of liquid drops, whose works were divided by 0.78, the median ratio of the liquids' measured tensions to the calculated surface energies. Only six pairs on these crystals were scored, too few for a verdict. Changes between Ag, Cu, Co and Ni on TiN were 0.89 J/m² off, against 1.68 for predicting none. The one change of substrate was 2.7 J/m² off, against a single doubtful angle for Co on ZrN, so the least change is supported only for a change of metal. On TiN and TiC, Ag, Cu, Co and Sn came out 0.5 to 1.2 J/m² too high. Pairs that reacted in the laboratory or were disputed were left out, though some are allowed here, such as Co on TiC. The angle was not scored, and the height is unchecked. Those six are all on the rock salt structure. Two that were found later, Cu on Mo₂C and Ag on Ti₂SnC, were missed by 0.1 and 0.2 J/m². The second was calculated to wet fully, so its value is just twice silver's surface energy. The other structures are unchecked, as are films of Sb, Bi and compounds.", "properties": {"work of adhesion": {"bar": "missed, with an error in a change of 1.30 J/m² where at most 0.45 was allowed, on 4 independent changes where 8 were needed", "least_change_taken_as_resolved": "1.5 J/m²"}}}, "warnings": ["This face's ending names its highest atoms, or an ionic crystal's highest cation, which needn't make up its whole outer plane."], "work_of_adhesion_J_per_m2": 4.77, "work_to_part_J_per_m2": 4.77, "work_to_part_before_sides_relax_J_per_m2": 5.41, "work_to_part_by_PET_MAD_J_per_m2": 4.39, "given_back_as_sides_relax_J_per_m2": {"film": 0.26, "ceramic": 0.38}, "contact_angle_degrees": 77, "metal_surface_energy_J_per_m2": 3.91, "ceramic_surface_energy_mean_of_both_faces_J_per_m2": 2.25, "first_layer_above_highest_ceramic_atom_angstrom": 1.63, "first_layer_to_nearest_ceramic_atom": {"W–Ti": {"least_angstrom": 2.53, "mean_angstrom": 2.66, "film_atoms": 12, "film_atoms_near_the_least": 12, "near_means_within_angstrom": 0.35}, "W–Al": {"least_angstrom": 4.35, "mean_angstrom": 4.65, "film_atoms": 12, "film_atoms_near_the_least": 6, "near_means_within_angstrom": 0.35}, "W–C": {"least_angstrom": 2.12, "mean_angstrom": 2.47, "film_atoms": 12, "film_atoms_near_the_least": 10, "near_means_within_angstrom": 0.35}}, "in_the_top_angstrom_of_a_cell_of_the_bare_face": "1 C and 2 Ti", "area_angstrom2": 86.5, "film_principal_strains": [0.0404, -0.0191], "angle_as_laid_between_film_shortest_in_plane_bond_and_face_shortest_repeat_degrees": 7.1, "k_mesh": [3, 3, 1], "crystals": ["Ti₃AlC is indexed in Pm-3m, with a = 4.160 Å, as DFT relaxed it. It started from the Materials Project's entry mp-3271, which PET-MAD relaxed first."], "structure_relaxed_by_PET_MAD": {"cell_angstrom": [[4.16, 8.321, 0.0], [-8.321, 4.16, 0.0], [0.0, 0.0, 26.124]], "elements": ["Ti", "Ti", "Ti", "Ti", "Ti", "Al", "Al", "Al", "Al", "Al", "Ti", "Ti", "Ti", "Ti", "Ti", "Ti", "Ti", "Ti", "Ti", "Ti", "C", "C", "C", "C", "C", "Ti", "Ti", "Ti", "Ti", "Ti", "Al", "Al", "Al", "Al", "Al", "Ti", "Ti", "Ti", "Ti", "Ti", "Ti", "Ti", "Ti", "Ti", "Ti", "C", "C", "C", "C", "C", "W", "W", "W", "W", "W", "W", "W", "W", "W", "W", "W", "W", "W", "W", "W", "W", "W", "W", "W", "W", "W", "W", "W", "W", "W", "W", "W", "W", "W", "W", "W", "W", "W", "W", "W", "W", "W", "W", "W", "W", "W", "W", "W", "W", "W", "W", "W", "W"], "positions_angstrom": [[-2.081, 6.24, 5.5], [-2.081, 10.401, 5.5], [-6.241, 6.24, 5.5], [2.08, 6.24, 5.5], [-2.081, 2.08, 5.5], [-4.16, 4.16, 5.611], [-4.16, 8.321, 5.611], [-0.0, 0.0, 5.611], [-0.0, 4.16, 5.611], [-0.0, 8.321, 5.611], [-2.08, 4.16, 7.549], [-2.08, 8.321, 7.549], [-6.241, 4.16, 7.549], [2.08, 4.16, 7.549], [2.08, 8.321, 7.549], [-4.16, 6.24, 7.549], [-4.16, 10.401, 7.549], [-0.0, 2.08, 7.549], [-0.0, 6.24, 7.549], [-4.16, 2.08, 7.549], [-2.08, 6.24, 7.549], [-2.08, 10.401, 7.549], [-6.241, 6.24, 7.549], [2.08, 6.24, 7.549], [-2.08, 2.08, 7.549], [-2.09, 6.188, 9.597], [-2.079, 10.404, 9.657], [-6.226, 6.298, 9.597], [2.098, 6.202, 9.679], [-2.095, 2.126, 9.679], [-4.18, 4.14, 9.59], [-4.142, 8.348, 9.59], [-0.045, 0.025, 9.631], [-0.002, 4.163, 9.545], [0.043, 8.304, 9.631], [-2.386, 4.143, 11.734], [-2.064, 8.232, 11.52], [-6.257, 4.26, 11.525], [2.392, 4.188, 11.736], [2.078, 8.327, 11.654], [-4.16, 6.241, 11.721], [-4.079, 10.44, 11.585], [-0.01, 2.384, 11.612], [0.009, 5.942, 11.611], [-0.084, 10.369, 11.584], [-2.032, 6.179, 11.661], [-2.081, 10.406, 12.0], [-6.288, 6.311, 11.66], [2.008, 6.256, 12.284], [-2.008, 2.076, 12.286], [-0.77, 0.764, 13.883], [1.137, 4.868, 13.958], [-1.141, 3.468, 13.961], [-3.448, 1.986, 13.984], [0.771, 7.576, 13.883], [-1.702, 6.266, 13.764], [-4.017, 4.739, 13.979], [-6.387, 3.387, 13.943], [-1.936, 9.112, 13.94], [-4.307, 7.755, 13.979], [1.7, 2.073, 13.764], [3.446, 6.351, 13.984], [0.535, 0.021, 16.176], [2.585, 4.168, 16.167], [0.194, 2.774, 16.159], [-2.232, 1.381, 16.188], [2.226, 6.952, 16.188], [-0.201, 5.56, 16.159], [-2.592, 4.167, 16.167], [-5.024, 2.756, 16.191], [-0.54, 8.312, 16.174], [-2.961, 6.948, 16.152], [-5.366, 5.548, 16.153], [-3.303, 9.737, 16.191], [-0.871, 0.698, 18.388], [1.209, 4.859, 18.388], [-1.218, 3.472, 18.388], [-3.645, 2.085, 18.388], [0.862, 7.632, 18.388], [-1.564, 6.245, 18.388], [-3.991, 4.859, 18.388], [-6.418, 3.472, 18.388], [-1.911, 9.019, 18.388], [-4.338, 7.632, 18.388], [1.556, 2.085, 18.388], [3.636, 6.245, 18.388], [0.516, 0.005, 20.624], [2.596, 4.165, 20.624], [0.169, 2.778, 20.624], [-2.258, 1.392, 20.624], [2.249, 6.939, 20.624], [-0.178, 5.552, 20.624], [-2.604, 4.165, 20.624], [-5.031, 2.778, 20.624], [-0.524, 8.326, 20.624], [-2.951, 6.939, 20.624], [-5.378, 5.552, 20.624], [-3.298, 9.712, 20.624]]}, "structure_relaxed_by_DFT": {"cell_angstrom": [[4.16, 8.321, 0.0], [-8.321, 4.16, 0.0], [0.0, 0.0, 26.124]], "elements": ["Ti", "Ti", "Ti", "Ti", "Ti", "Al", "Al", "Al", "Al", "Al", "Ti", "Ti", "Ti", "Ti", "Ti", "Ti", "Ti", "Ti", "Ti", "Ti", "C", "C", "C", "C", "C", "Ti", "Ti", "Ti", "Ti", "Ti", "Al", "Al", "Al", "Al", "Al", "Ti", "Ti", "Ti", "Ti", "Ti", "Ti", "Ti", "Ti", "Ti", "Ti", "C", "C", "C", "C", "C", "W", "W", "W", "W", "W", "W", "W", "W", "W", "W", "W", "W", "W", "W", "W", "W", "W", "W", "W", "W", "W", "W", "W", "W", "W", "W", "W", "W", "W", "W", "W", "W", "W", "W", "W", "W", "W", "W", "W", "W", "W", "W", "W", "W", "W", "W", "W", "W"], "positions_angstrom": [[-2.081, 6.24, 5.5], [-2.081, 10.401, 5.5], [-6.241, 6.24, 5.5], [2.08, 6.24, 5.5], [-2.081, 2.08, 5.5], [-4.16, 4.16, 5.611], [-4.16, 8.321, 5.611], [-0.0, 0.0, 5.611], [-0.0, 4.16, 5.611], [-0.0, 8.321, 5.611], [-2.08, 4.16, 7.549], [-2.08, 8.321, 7.549], [-6.241, 4.16, 7.549], [2.08, 4.16, 7.549], [2.08, 8.321, 7.549], [-4.16, 6.24, 7.549], [-4.16, 10.401, 7.549], [0.0, 2.08, 7.549], [0.0, 6.24, 7.549], [-4.16, 2.08, 7.549], [-2.08, 6.24, 7.549], [-2.08, 10.401, 7.549], [-6.241, 6.24, 7.549], [2.08, 6.24, 7.549], [-2.08, 2.08, 7.549], [-2.12, 6.177, 9.583], [-2.081, 10.402, 9.65], [-6.203, 6.305, 9.583], [2.109, 6.17, 9.674], [-2.11, 2.152, 9.674], [-4.175, 4.158, 9.561], [-4.147, 8.323, 9.56], [-0.046, 0.027, 9.615], [0.0, 4.161, 9.532], [0.045, 8.294, 9.614], [-2.378, 4.136, 11.689], [-2.083, 8.239, 11.516], [-6.238, 4.245, 11.517], [2.372, 4.187, 11.688], [2.079, 8.322, 11.594], [-4.162, 6.244, 11.683], [-4.088, 10.457, 11.526], [-0.025, 2.354, 11.57], [0.022, 5.97, 11.568], [-0.074, 10.343, 11.525], [-2.03, 6.184, 11.641], [-2.081, 10.402, 11.967], [-6.294, 6.3, 11.641], [2.011, 6.262, 12.245], [-2.014, 2.062, 12.246], [-0.77, 0.762, 13.841], [1.129, 4.865, 13.916], [-1.132, 3.46, 13.915], [-3.459, 1.996, 13.936], [0.766, 7.562, 13.841], [-1.708, 6.238, 13.739], [-4.02, 4.737, 13.923], [-6.406, 3.378, 13.92], [-1.919, 9.108, 13.92], [-4.305, 7.747, 13.923], [1.705, 2.086, 13.738], [3.454, 6.329, 13.937], [0.525, 0.012, 16.098], [2.586, 4.16, 16.091], [0.189, 2.769, 16.083], [-2.235, 1.376, 16.114], [2.23, 6.95, 16.114], [-0.193, 5.556, 16.083], [-2.59, 4.166, 16.091], [-5.016, 2.764, 16.119], [-0.53, 8.313, 16.098], [-2.956, 6.939, 16.082], [-5.37, 5.547, 16.082], [-3.309, 9.722, 16.119], [-0.869, 0.696, 18.307], [1.211, 4.857, 18.307], [-1.216, 3.47, 18.307], [-3.643, 2.083, 18.307], [0.864, 7.63, 18.307], [-1.562, 6.243, 18.307], [-3.989, 4.857, 18.307], [-6.416, 3.47, 18.307], [-1.909, 9.017, 18.307], [-4.336, 7.63, 18.307], [1.558, 2.083, 18.307], [3.638, 6.243, 18.307], [0.518, 0.003, 20.542], [2.598, 4.163, 20.542], [0.171, 2.776, 20.542], [-2.256, 1.39, 20.542], [2.251, 6.937, 20.542], [-0.176, 5.55, 20.542], [-2.602, 4.163, 20.542], [-5.029, 2.776, 20.542], [-0.522, 8.324, 20.542], [-2.949, 6.937, 20.542], [-5.376, 5.55, 20.542], [-3.296, 9.71, 20.542]]}, "notes_on_the_results": {"warnings": ["The ceramic's top, from which the height is taken, is at its highest C, and 0.38 Å above the bare face's. Of the atoms in its outer 1 Å, 3 of 5 C have risen by 0.11 to 0.38 Å, 3 of 10 Ti have risen by 0.13 to 0.14 Å and 2 of 5 C have sunk by 0.22 Å. The rest have kept their heights within 0.1 Å.", "The ceramic itself would cleave for less than the work of adhesion, at 4.51 J/m²."]}, "run_times": ["search of a film's placings with PET-MAD (98 atoms): 57 s on 16 vCPUs (Intel Xeon).", "r²SCAN+rVV10 relaxation of a slab, 5 runs (48 to 98 atoms): 31 to 293 s each on 16 vCPUs (AMD EPYC, Intel Xeon)."]}